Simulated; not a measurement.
{"formula": "Cu3VS4", "space_group": "P-43m", "property": "point defect", "of": {"defect": "V on Cu's site"}, "method": {"name": "HSE06 supercell at one k-point, with the atoms held where r²SCAN left them after a search in PBEsol, and corrected for its size", "program": "VASP 6.6.1, with our DFT code for the band gap and the permittivities, and pydefect 0.10.1 for the correction", "known_error": "This sort of defect wasn't checked systematically, but donors' levels deeper than 0.1 eV were 0.3 eV from measured ones on average, and anion vacancies' 0.5 eV."}, "notes": ["Where V has a partly filled d or f shell, its levels are less sure, since its structures and spins are r²SCAN's, and a hybrid too can misplace such a shell.", "Only the nearest neighbours are listed, so longer bonds may be left out.", "The remaining notes are on the crystal's structure and ground state.", "r²SCAN puts Cu's and Ag's filled d levels too high, so such a compound's gap is typically 0.6 to 1.1 eV too narrow, and can close."], "values": {"host_band_gap_eV": 2.04, "stable_charges": [1, 0, -1], "transition_levels": [{"charges": "+1/0", "above_valence_band_eV": 0.67, "below_conduction_band_eV": 1.36}, {"charges": "0/-1", "above_valence_band_eV": 1.4, "below_conduction_band_eV": 0.64}]}, "structure": {"cell": {"a": 5.375}, "sites": [["Cu", "3c", 0, 0.5, 0.5], ["V", "1b", 0.5, 0.5, 0.5], ["S", "4e", 0.2632, 0.2632, 0.2632]], "relaxed_in": "r²SCAN", "starting_structure": "a measured one from the Crystallography Open Database"}, "ground_state": {"method": "r²SCAN", "program": "our DFT code", "energy_above_hull_meV_per_atom": 0, "magnetic_order": "none"}, "notes_on_the_results": {"notes": ["Charges from +4 to −2 were calculated, in a supercell of 64 atoms whose images lie 10.8 Å apart. There, at one mean-value k-point, away from Γ, VASP relaxed 36 defect structures with PBEsol, and then, with r²SCAN, the best at each charge that the defect held. A relaxation stops, often at its first step in the second functional, once it is predicted to gain under 4 meV more in the first or 8 meV in the second, and that gain is counted. One that runs out of steps may have up to 50 meV left. The size correction (after Kumagai and Oba) uses a static permittivity of 7.2.", "VASP then ran HSE06 on three of the defect's structures and on the perfect cell, with the atoms held. Those are the states that were stable in r²SCAN or might become so, and the hybrid hasn't tested any other charge. The valence-band top is the perfect cell's highest level, moved by r²SCAN's step from its k-point to the true top, and the gap of 2.0 eV is HSE06's by our DFT code.", "As the Fermi level rises through the gap, the defect's charge goes from +1 to 0, then −1. (+1/0) lies 0.67 eV above the valence-band top and 1.36 eV below the conduction-band bottom. (0/−1) lies 1.40 eV above the valence-band top and 0.64 eV below the conduction-band bottom.", "Counting from the valence-band top, the study from r²SCAN's energies, in the same gap, has (+1/0) at 0.86 eV; (0/−1) at 1.72 eV.", "At a charge of +1, with three unpaired electrons and 57% of the atoms' spin on one V, it has 4 S at 2.31 Å and 2 V at 2.79 Å, where Cu had 4 S at 2.29 Å and 2 V at 2.69 Å. At a charge of 0, with two unpaired electrons and 85% of the atoms' spin on three V, it has 4 S at 2.31 Å and 2 V at 2.72 Å, where Cu had 4 S at 2.29 Å and 2 V at 2.69 Å. At a charge of −1, with one unpaired electron and 57% of the atoms' spin on one V, it has 4 S at 2.30 Å and 2 V at 2.72 Å, where Cu had 4 S at 2.29 Å and 2 V at 2.69 Å."]}, "run_times": {"this_property": ["Our DFT code, r²SCAN single point (8 atoms, 54 k-points): 7 s on 4 vCPUs (AMD EPYC).", "Our DFT code, HSE06 single point with band energies (8 atoms, 5×5×5 k-mesh, bands at 4 k-points): 64 s on 16 vCPUs (AMD EPYC).", "Our DFT code, r²SCAN single point with band energies (8 atoms, 128 k-points, bands at 4 k-points): 7 s on 4 vCPUs (AMD EPYC).", "Our DFT code, r²SCAN DFPT Γ-point phonons, permittivity and Born charges with their ground state (8 atoms, 5×5×5 k-mesh, further k-points of its own for the field's response): 19 s on 16 vCPUs (AMD EPYC).", "pydefect, finite-size charge corrections, 38 runs: 2 to 4 s each on 4 vCPUs, summing to 92 s.", "Its runs, timed or not, include those on the perfect crystal, and the semilocal search for the defect's structures."]}}